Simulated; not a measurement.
{"material": "amorphous SiO₂/largely crystalline HfO₂ with an oxide layer of Y", "family": "dipole layers between amorphous silica and largely crystalline hafnia", "design": {"dopant": "Y", "codopant": null, "share": 50}, "added_cations_1e14_per_cm2": {"Y": 7.26}, "method": "Learned potentials made this structure. NEP89 quenched the two films, and PET-MAD relaxed them, and then, with every mass set to 25 u, melted the middle of the stack at 5000 K, held it at 3200 K for 4.5 ps, cooled it to 1400 K in 9 ps and then to 100 K, and relaxed it. r²SCAN at 500 eV (PAW, Γ point, dipole correction) then relaxed it for up to 12 steps, towards 0.12 eV/Å. Atoms tagged 0 stayed where the potentials put them, and those tagged 2 moved as one body. The undoped stacks' and crystalline oxides' values were calculated beforehand in the DFT code, with the same PAW files. A threshold shift is the vacuum step of a blank, which is the same stack with a layer of HfO₂, less this stack's.", "check_against_measurements": "This method missed its check: for six elements, differences between mean shifts were 0.32 V off, where 0.25 was allowed and predicting no change gives 0.44. That supports a large change's direction, and not its size. The other quantities are unchecked. Measured with Y alone, in other stacks: −0.14 V for 0.1 nm of its oxide, and −0.22 V for 0.7 nm (Zheng et al., IEEE Transactions on Electron Devices, 2022).", "limits": "There is no silicon channel, gate metal or fixed charge, and the layer was put at the interface by hand. The potentials have no explicit long-range electrostatics. PET-MAD's energies favour large dipoles more than r²SCAN's do, so it probably exaggerates differences between layers. The slab's free faces can set its gap. The melt's height is fixed by an assumed volume for each oxide, which the added thickness mostly repeats.", "note": "This is one small glass. Its step scatters from glass to glass by 0.6 to 1.2 V, depending on the layer, so only the mean of many is a prediction. A state's shares are as the DFT code divides it among the atoms, and another division would give other shares.", "zero_of_the_shifts": "The blank only adds HfO₂ to HfO₂, which should shift nothing, yet its vacuum step lies 0.26 ± 0.05 V from that of the stack with no layer, for an unknown cause. So the zero of these shifts is unsure by about that much, and those from the blank were mostly more negative than the measured ones.", "threshold_shift_of_all_cells_V": {"mean": -0.468, "standard_error": 0.07, "cells": 128, "mean_from_the_stack_with_no_layer": -0.203}, "r2SCAN": {"vacuum_step_hafnia_less_silica_eV": -0.223, "slab_gap_eV": 4.164, "highest_filled_state_shares": {"Si": 0.0, "O": 0.96, "Hf": 0.04, "Y": 0.0}, "lowest_empty_state_shares": {"Si": 0.02, "O": 0.53, "Hf": 0.38, "Y": 0.07}, "threshold_shift_V": -1.304, "largest_force_left_eV_per_angstrom": 0.098, "dopants": {"Y": {"effective_coordination_number": 5.45, "oxygen_bond_angstrom": 2.254, "share_of_its_oxygens_on_Si": 0.49, "share_of_its_oxygens_on_Hf": 0.57}}, "Si_O_Si_bridges": 39, "oxygens_on_one_Si": 18, "O_O_bonds": 0}, "structure_from_the_learned_potentials": {"cell_angstrom": [10.5, 10.5, 29.0], "elements": "Si Si O O Si O Si O Si Si O O O O O O Si O O Si O O Si O O O O O Si O O O O Si O O Si Si O O Si O Si Si O O Si Si O O O O O O Si O O O O O O O Si O O Si O Si Si O O Si O O O Hf Hf O Hf Hf O Hf Hf O O O O O O Hf O O O O O O O O O Hf Hf O O O Hf Hf O O O Hf O O O O Hf O Hf O O Hf Hf O Hf Hf Hf Hf O O O O O Hf O Hf O O O O O Hf O O O Hf O O O Y Y Y Y O Y O Y O O O Y O Y O O O", "tags": "10101111000111100010000110110000000110011110001110101001110001100001000111221222111212212211122122212112111212222121112212112121112222112121112211111111111111111111", "positions_angstrom": [[0.136, 5.131, 11.055], [3.743, 7.962, 6.046], [0.837, 7.53, 18.387], [6.683, 7.696, 7.941], [10.28, 4.154, 13.912], [1.311, 7.893, 9.373], [5.529, 8.36, 10.873], [2.712, 5.628, 9.091], [7.82, 4.75, 7.099], [2.595, 2.684, 7.376], [5.491, 1.182, 6.212], [1.225, 9.966, 12.227], [6.079, 8.486, 12.39], [4.802, 4.975, 13.437], [3.94, 8.239, 10.789], [7.615, 5.301, 8.618], [2.109, 6.927, 8.356], [10.08, 1.79, 8.212], [6.215, 6.96, 10.313], [6.416, 6.373, 8.826], [4.412, 10.348, 8.175], [3.906, 3.559, 7.695], [4.159, 0.345, 6.638], [9.09, 0.121, 12.429], [7.289, 5.114, 13.191], [9.396, 4.462, 6.936], [1.009, 3.151, 13.493], [4.492, 1.323, 10.53], [6.806, 7.455, 6.329], [1.114, 6.364, 7.224], [6.284, 1.548, 8.709], [2.072, 2.208, 8.812], [2.573, 7.153, 5.194], [4.028, 4.717, 8.816], [5.128, 5.672, 8.163], [0.271, 3.798, 10.063], [10.136, 7.859, 9.442], [6.64, 1.864, 7.144], [7.368, 5.939, 6.074], [4.579, 7.487, 15.423], [4.534, 2.783, 11.271], [1.549, 5.743, 11.624], [10.316, 10.364, 11.461], [9.496, 8.738, 6.401], [3.752, 9.564, 5.746], [1.523, 3.654, 6.702], [6.143, 4.028, 13.296], [0.539, 2.292, 9.445], [4.438, 4.022, 10.207], [0.493, 5.216, 5.006], [3.551, 4.832, 16.066], [6.892, 3.44, 6.866], [3.308, 2.846, 12.317], [9.544, 8.254, 7.962], [1.056, 6.641, 5.632], [9.915, 6.387, 10.146], [9.833, 4.768, 12.424], [0.294, 1.194, 10.613], [3.296, 7.754, 7.611], [2.926, 1.389, 6.485], [8.011, 1.134, 6.746], [9.914, 9.056, 10.503], [3.065, 7.95, 15.012], [10.473, 7.84, 5.449], [5.292, 7.533, 5.714], [9.605, 1.288, 6.718], [10.063, 10.273, 6.336], [5.292, 0.468, 9.402], [0.107, 3.94, 5.998], [7.954, 8.522, 5.859], [10.096, 2.412, 5.61], [6.133, 1.58, 15.173], [9.286, 9.101, 16.836], [0.762, 9.364, 20.323], [1.882, 4.077, 22.177], [8.602, 0.576, 23.559], [9.07, 2.321, 19.357], [4.6, 7.582, 21.983], [3.355, 0.578, 23.568], [6.016, 2.328, 22.458], [6.721, 6.026, 15.907], [4.806, 6.191, 16.972], [4.002, 3.066, 16.972], [9.852, 4.08, 21.972], [0.858, 0.106, 17.886], [9.851, 0.579, 21.976], [4.651, 2.332, 23.935], [6.056, 9.418, 20.315], [4.601, 0.582, 21.98], [0.768, 5.828, 22.458], [3.008, 9.574, 15.052], [6.045, 9.725, 10.118], [6.244, 7.677, 17.792], [9.85, 7.579, 21.973], [1.881, 7.58, 22.178], [5.948, 2.972, 12.065], [9.899, 2.331, 23.933], [7.459, 9.329, 23.982], [7.458, 5.824, 23.987], [6.692, 7.691, 19.726], [6.016, 9.328, 22.46], [3.183, 1.312, 18.015], [6.13, 2.25, 20.3], [2.208, 2.328, 23.994], [9.919, 9.108, 18.769], [2.285, 0.38, 16.381], [2.948, 2.061, 20.412], [2.209, 9.329, 23.993], [3.173, 9.61, 19.664], [3.353, 7.578, 23.57], [7.13, 0.578, 22.167], [4.601, 4.086, 21.983], [1.881, 0.578, 22.18], [7.571, 8.332, 14.776], [0.768, 2.328, 22.462], [9.404, 2.605, 17.485], [5.926, 4.069, 19.553], [3.903, 3.873, 18.92], [9.9, 9.324, 23.933], [8.605, 7.575, 23.559], [0.819, 5.948, 16.814], [7.458, 2.326, 23.982], [1.795, 0.613, 19.691], [2.33, 7.627, 19.713], [0.767, 9.328, 22.461], [7.937, 7.588, 16.581], [7.131, 4.078, 22.168], [6.068, 5.89, 20.325], [8.875, 0.392, 18.977], [0.687, 5.26, 14.813], [7.128, 7.576, 22.175], [3.353, 4.078, 23.569], [9.9, 5.826, 23.93], [8.604, 4.076, 23.557], [9.289, 6.055, 16.781], [5.533, 1.752, 16.682], [4.65, 5.829, 23.944], [5.438, 0.703, 14.037], [2.208, 5.829, 23.989], [2.099, 3.922, 19.792], [1.704, 5.804, 20.417], [8.517, 7.756, 19.098], [4.652, 9.331, 23.939], [6.014, 5.826, 22.466], [0.501, 2.424, 20.064], [2.829, 7.258, 13.564], [1.354, 4.438, 17.992], [4.812, 0.626, 19.735], [6.179, 6.804, 13.843], [7.265, 10.065, 13.433], [2.648, 4.826, 13.551], [7.844, 3.898, 19.014], [2.094, 7.952, 11.663], [3.018, 2.031, 15.469], [2.098, 1.328, 13.417], [7.62, 0.902, 15.287], [2.036, 7.354, 16.082], [6.308, 3.176, 14.726], [7.944, 4.18, 16.524], [9.162, 3.531, 14.847], [9.488, 0.783, 16.337], [5.762, 4.35, 17.511], [0.771, 0.709, 15.17], [3.724, 6.871, 18.544]]}, "structure_after_r2SCAN": {"cell_angstrom": [10.5, 10.5, 29.0], "elements": "Si Si O O Si O Si O Si Si O O O O O O Si O O Si O O Si O O O O O Si O O O O Si O O Si Si O O Si O Si Si O O Si Si O O O O O O Si O O O O O O O Si O O Si O Si Si O O Si O O O Hf Hf O Hf Hf O Hf Hf O O O O O O Hf O O O O O O O O O Hf Hf O O O Hf Hf O O O Hf O O O O Hf O Hf O O Hf Hf O Hf Hf Hf Hf O O O O O Hf O Hf O O O O O Hf O O O Hf O O O Y Y Y Y O Y O Y O O O Y O Y O O O", "tags": "10101111000111100010000110110000000110011110001110101001110001100001000111221222111212212211122122212112111212222121112212112121112222112121112211111111111111111111", "positions_angstrom": [[0.091, 5.129, 10.984], [3.743, 7.962, 6.046], [0.733, 7.49, 18.173], [6.683, 7.696, 7.941], [10.198, 4.127, 13.767], [1.289, 7.899, 9.348], [5.471, 8.366, 10.813], [2.713, 5.626, 9.086], [7.82, 4.75, 7.099], [2.595, 2.684, 7.376], [5.491, 1.182, 6.212], [1.144, 9.895, 12.157], [5.948, 8.496, 12.342], [4.767, 4.915, 13.318], [3.892, 8.251, 10.643], [7.615, 5.301, 8.618], [2.109, 6.927, 8.356], [10.08, 1.79, 8.212], [6.2, 6.964, 10.308], [6.416, 6.373, 8.826], [4.412, 10.348, 8.175], [3.906, 3.559, 7.695], [4.159, 0.345, 6.638], [9.02, 0.145, 12.348], [7.255, 5.027, 13.119], [9.396, 4.462, 6.936], [0.932, 3.157, 13.305], [4.45, 1.298, 10.489], [6.806, 7.455, 6.329], [1.114, 6.364, 7.224], [6.284, 1.548, 8.709], [2.072, 2.208, 8.812], [2.573, 7.153, 5.194], [4.028, 4.717, 8.816], [5.128, 5.672, 8.163], [0.24, 3.805, 9.988], [10.117, 7.859, 9.425], [6.64, 1.864, 7.144], [7.368, 5.939, 6.074], [4.534, 7.486, 15.268], [4.511, 2.756, 11.228], [1.49, 5.737, 11.553], [10.256, 10.352, 11.407], [9.496, 8.738, 6.401], [3.752, 9.564, 5.746], [1.523, 3.654, 6.702], [6.098, 3.959, 13.237], [0.538, 2.293, 9.437], [4.472, 4.014, 10.185], [0.493, 5.216, 5.006], [3.434, 4.833, 15.848], [6.892, 3.44, 6.866], [3.257, 2.842, 12.222], [9.544, 8.254, 7.962], [1.056, 6.641, 5.632], [9.877, 6.39, 10.09], [9.729, 4.766, 12.303], [0.314, 1.204, 10.621], [3.296, 7.754, 7.611], [2.926, 1.389, 6.485], [8.011, 1.134, 6.746], [9.836, 9.076, 10.434], [3.02, 7.926, 14.857], [10.473, 7.84, 5.449], [5.292, 7.533, 5.714], [9.605, 1.288, 6.718], [10.063, 10.273, 6.336], [5.293, 0.463, 9.39], [0.107, 3.94, 5.998], [7.954, 8.522, 5.859], [10.096, 2.412, 5.61], [6.024, 1.507, 15.105], [9.237, 9.06, 16.58], [0.638, 9.346, 20.069], [1.685, 4.062, 21.893], [8.405, 0.561, 23.275], [8.935, 2.295, 19.145], [4.403, 7.567, 21.699], [3.158, 0.564, 23.284], [5.819, 2.313, 22.174], [6.648, 5.996, 15.75], [4.72, 6.17, 16.793], [3.873, 3.062, 16.768], [9.656, 4.066, 21.688], [0.771, 0.047, 17.637], [9.655, 0.564, 21.692], [4.454, 2.317, 23.651], [5.903, 9.406, 20.037], [4.404, 0.567, 21.696], [0.572, 5.814, 22.174], [2.926, 9.544, 14.842], [6.058, 9.723, 10.089], [6.117, 7.666, 17.575], [9.653, 7.565, 21.689], [1.684, 7.566, 21.894], [5.926, 2.878, 12.024], [9.702, 2.316, 23.648], [7.262, 9.314, 23.698], [7.262, 5.809, 23.703], [6.572, 7.685, 19.494], [5.819, 9.314, 22.176], [3.012, 1.343, 17.789], [5.992, 2.221, 20.034], [2.011, 2.314, 23.71], [9.829, 9.067, 18.505], [2.191, 0.356, 16.159], [2.83, 2.041, 20.177], [2.013, 9.314, 23.709], [3.047, 9.603, 19.398], [3.157, 7.564, 23.286], [6.934, 0.563, 21.883], [4.404, 4.071, 21.699], [1.684, 0.564, 21.896], [7.504, 8.29, 14.611], [0.571, 2.313, 22.178], [9.341, 2.607, 17.307], [5.803, 4.048, 19.324], [3.791, 3.867, 18.701], [9.703, 9.31, 23.649], [8.408, 7.56, 23.275], [0.734, 5.933, 16.635], [7.261, 2.311, 23.697], [1.675, 0.602, 19.457], [2.223, 7.619, 19.508], [0.57, 9.313, 22.177], [7.86, 7.557, 16.424], [6.934, 4.064, 21.884], [5.928, 5.884, 20.051], [8.79, 0.374, 18.685], [0.597, 5.234, 14.654], [6.931, 7.562, 21.891], [3.157, 4.063, 23.285], [9.703, 5.811, 23.646], [8.407, 4.061, 23.273], [9.211, 6.023, 16.586], [5.393, 1.658, 16.602], [4.454, 5.814, 23.66], [5.354, 0.652, 13.94], [2.011, 5.814, 23.705], [1.987, 3.896, 19.572], [1.579, 5.786, 20.163], [8.382, 7.757, 18.803], [4.456, 9.316, 23.655], [5.817, 5.811, 22.182], [0.37, 2.401, 19.828], [2.821, 7.181, 13.432], [1.274, 4.388, 17.758], [4.683, 0.616, 19.417], [6.137, 6.752, 13.699], [7.186, 10.043, 13.338], [2.606, 4.778, 13.489], [7.718, 3.874, 18.774], [2.072, 7.933, 11.605], [2.936, 2.02, 15.243], [1.991, 1.323, 13.229], [7.514, 0.851, 15.21], [1.971, 7.336, 15.905], [6.203, 3.115, 14.676], [7.864, 4.159, 16.342], [9.097, 3.452, 14.684], [9.43, 0.774, 16.174], [5.642, 4.309, 17.282], [0.693, 0.709, 14.964], [3.617, 6.859, 18.35]]}, "run_times": ["melt and quench of 2 cells with the learned potential PET-MAD, 64 runs (164 atoms): 2,638 to 8,267 s each on 4 vCPUs (AMD EPYC, Intel Xeon).", "r²SCAN relaxation, 128 runs (164 atoms): 107 to 719 s each on 16 vCPUs (AMD EPYC, Intel Xeon).", "HSE06 single point, 4 runs (164 atoms): 399 to 619 s each on 16 vCPUs (AMD EPYC, Intel Xeon)."]}